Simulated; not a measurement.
{"formula": "Cs3LiPu2Br9", "space_group": "P-3m1", "property": "magnetic ground state among collinear orders", "method": {"name": "r²SCAN+rVV10", "program": "dft", "known_error": "On compounds of Ce, Yb and the actinides in our tests, it told rightly whether a magnet has a net moment or is an antiferromagnet in 29 of 41, and gave moments to 30 of 43 that have no magnetic order."}, "notes": ["The moments are spins alone, and a site's is that within a sphere whose radius is about 0.4 of its atom's shortest bond.", "The values with spin–orbit coupling rest on a further run, with no atom moved and the spins started along c. All the others leave it out. A small change in an actinide's spin doesn't show that the coupling matters little.", "The polarisation is averaged over about 0.1 eV.", "A partly filled 5f shell has several states in r²SCAN, and a calculation can end in one that is up to 0.1 eV per atom above the lowest, with another gap and another ranking of the magnetic orders. In our tests, r²SCAN's volumes for metals with moments on plutonium ran from 6% too small to 10% too large. In our tests, r²SCAN put plutonium's dihalides, Pu₂Cl₅ and Pu₂Br₅ 50 to 150 meV per atom below mixtures of the metal and the trihalide. That is doubtful, since a study of the phase diagram of Pu and PuCl₃ found no lower chloride (Los Alamos report LADC-5728).", "The moments on plutonium are the spins alone, without the orbital moment, which opposes the spin and is usually as large or larger. The real moments on plutonium, and their order, may be quite different, and in many such metals they vanish. With five 5f electrons plutonium's real moment is about 1 μB at most, and with six it is zero, so a larger spin here doesn't mean a larger real moment.", "Without a U, r²SCAN+rVV10 can turn an insulating oxide or halide with moments into a metal.", "r²SCAN+rVV10 can give a metal moments that are too large, or that the real one lacks, and can choose the wrong order."], "caution": "Some of these results are doubtful; see the notes after them.", "structure": {"cell": {"a": 7.984, "c": 9.805}, "sites": [["Cs", "1a", 0, 0, 0], ["Cs", "2d", "1/3", "2/3", 0.3421], ["Li", "1b", 0, 0, 0.5], ["Pu", "2d", "1/3", "2/3", 0.8144], ["Br", "3e", 0.5, 0, 0], ["Br", "6i", 0.1587, 0.8413, 0.6601]], "relaxed_in": "r²SCAN+rVV10", "starting_structure": "a calculated one from the Alexandria database"}, "values": {"magnetic_order": "ferromagnetic", "kind_of_order_is_decided_in_this_method": false, "net_moment_μB_per_formula_unit": 11.0, "magnetisation_T": 0.24, "site_moments_μB": {"Pu": 5.14}, "spin_polarisation_at_fermi_level_percent": 100, "whole_band_gap_of_the_insulating_spin_eV": 5.05, "with_spin_orbit": {"sizes_of_spin_moments_μB": {"Pu": 4.97}, "net_spin_moment_μB_per_formula_unit": 10.71}, "without_it_on_the_same_k_points": {"sizes_of_spin_moments_μB": {"Pu": 5.14}, "net_spin_moment_μB_per_formula_unit": 11.0}, "list_of_orders_from_another_structure_or_filling": [{"order": "parallel spins", "energy_meV_per_magnetic_atom": 0}, {"order": "spins opposed in 1/3 of the Pu–Pu pairs at 5.87 Å and none at 7.67 Å", "energy_meV_per_magnetic_atom": 0.4}, {"order": "spins opposed in none of the Pu–Pu pairs at 5.87 Å and all at 7.67 Å", "energy_meV_per_magnetic_atom": 0.4}, {"order": "spins opposed in 2/3 of the Pu–Pu pairs at 5.87 Å and none at 7.67 Å", "energy_meV_per_magnetic_atom": 13.5}, {"order": "spins opposed in all of the Pu–Pu pairs at 5.87 Å and none at 7.67 Å", "energy_meV_per_magnetic_atom": 34}]}, "ground_state": {"method": "r²SCAN+rVV10", "program": "dft", "energy_above_hull_meV_per_atom": 0}, "notes_on_the_results": {"notes": ["By their coarse meshes of k-points, the list's energies can be several meV off.", "The runs in the list of orders had another structure, spin state or filling of the orbitals than the ground state, so their energies don't measure the coupling of its spins.", "The magnetic order is undecided, since the lowest states are too close to rank with confidence. One of them has opposed spins and no net moment, and the values are for another. The pairs that Br bridges at over 140° are Pu–Br–Pu at 5.87 Å (180°).", "This is the lowest state found from 16 collinear starts. The list's distances and energies, per Pu, are from rougher runs with fewer k-points, on one structure close to the final one. With the two compared states relaxed and with the full k-points, the best other state (spins opposed in 1/3 of the pairs at 5.87 Å and all at 7.67 Å) lies within 0.1 meV per Pu of it. The list leaves out further states, from +35 up.", "Parallel spins gain 82 meV per Pu on leaving the crystal's symmetry, under which the electrons share a degenerate level's orbitals equally. That comes from filling some of those orbitals rather than others, together with the distortion, and mostly from the filling if the atoms hardly move.", "Spin–orbit coupling, which the search of orders leaves out, splits an f shell's levels by itself, so the real crystal may gain nothing by distorting.", "A distortion to a lower symmetry strains the crystal by up to 0.4% and shifts atoms by up to 0.03 Å, which is averaged out in the structure that is given.", "The ground state's Fermi level lies about 0.2 eV above a gap of about 0.4 eV, with 1 electron between them for every 15 atoms. It is a half-metal, with its gap in the minority spin. DFT can miss strong correlation in the 5f bands of plutonium, so the real states at the Fermi level may be quite different.", "Spin–orbit coupling takes the ground state's density of states at the Fermi level from 0.40 to 0.48 per eV per atom."]}}